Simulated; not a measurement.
{"formula": "Mg2NiRuAs2", "space_group": "Ibam", "property": "orbital make-up of the electronic states", "method": {"name": "r²SCAN, with Löwdin's projections of the states", "program": "our DFT code", "known_error": "In our tests on 61 crystals, our DFT code and VASP agreed within 0.05 eV on a centre and 1 point on a share nine times in ten, but another choice of orbitals often changes a share by 10 to 60% of itself, and typically moves a centre by 0.1 eV, or by 0.3 for an early metal's d and 0.7 for a metal's p."}, "notes": ["Our DFT code projects the states on free atoms' orbitals, made orthogonal by Löwdin's method, and our own script averages over energy, so counts and shares are approximate.", "A shell's centre is the mean energy of the middle 80% of its filled states, over all its element's atoms, and its marks are the means around their 10% and 90% points. Its count includes its share of the bonds, so a formally empty shell has one too.", "Energies are from the Fermi level, and states are counted down to −12 eV, or −17 for As 4s and As 4p. A shell may have gaps between its marks, so its centre is a mean and needn't be a level. Weight in a distant band can pull a mark far out, and the centre too.", "Densities of states are of both spins, and are converged to about 5%, except beside narrow peaks and in dips. Those at the Fermi level are averaged over about 0.1 eV, so beside a steep edge they take in its tail.", "The rest of the states lies in shells that aren't named, such as most elements' outer s, or in no orbital, as between the atoms. Most metals' empty p shells aren't projected on, so their neighbours' counts and shares take in part of that weight."], "structure": {"cell": {"a": 5.561, "b": 12.048, "c": 5.811}, "sites": [["Mg", "8j", 0.2485, 0.1569, 0], ["Ni", "4a", 0, 0, 0.25], ["Ru", "4b", 0.5, 0, 0.25], ["As", "8j", 0.2422, 0.881, 0]], "relaxed_in": "r²SCAN", "starting_structure": "a calculated one from the Alexandria database"}, "values": {"filled_shells": {"Ni 3d": {"electrons_per_atom": 8.9, "centre_eV": -2.14, "lower_mark_eV": -4.0, "upper_mark_eV": -0.9}, "Ru 4d": {"electrons_per_atom": 7.6, "centre_eV": -2.72, "lower_mark_eV": -5.4, "upper_mark_eV": -0.7}, "As 4s": {"electrons_per_atom": 1.7, "centre_eV": -12.2, "lower_mark_eV": -12.9, "upper_mark_eV": -8.0}, "As 4p": {"electrons_per_atom": 4.2, "centre_eV": -4.47, "lower_mark_eV": -6.5, "upper_mark_eV": -1.5}}, "states_at_the_fermi_level_per_eV_per_atom": 0.52, "mean_states_per_eV_per_atom_in_ranges_from_the_fermi_level": {"−1.5 to 0 eV": 0.58, "−0.3 to 0 eV": 0.57, "0 to 0.3 eV": 0.46, "0 to 1.5 eV": 0.44}, "shares_at_the_fermi_level_percent": {"Ru 4d": 33, "As 4p": 28, "Ni 3d": 21, "As 4s": 2, "the rest": 16}, "states_at_the_fermi_level_per_eV_per_atom_of_its_element": {"Ni 3d": 0.66, "Ru 4d": 1.04, "As 4s": 0.03, "As 4p": 0.43}}, "ground_state": {"method": "r²SCAN", "program": "our DFT code", "energy_above_hull_meV_per_atom": 65, "magnetic_order": "none"}, "notes_on_the_results": {"notes": ["Within 1.5 eV of the Fermi level the density of states, per eV and atom and averaged over about 0.1 eV, is highest (1.00) at the lower end of that range. Within 1.5 eV of the Fermi level it is lowest (0.11) at the upper end of that range."]}, "run_times": {"this_property": ["Our DFT code, r²SCAN single point with density of states (12 atoms, 7×7×7 k-mesh, 13×13×13 k-mesh for the density of states): 25 s on 16 vCPUs (AMD EPYC)."]}}